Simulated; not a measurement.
{"formula": "Ba3GeO5", "space_group": "I4/mcm", "property": "point defect", "of": {"defect": "O vacancy", "site": ["O", "4c", 0, 0, 0]}, "method": {"name": "HSE06 supercell at one k-point, with the atoms held where r²SCAN left them after a search in PBEsol, and corrected for its size", "program": "VASP 6.6.1, with our DFT code for the band gap and the permittivities, and pydefect 0.10.1 for the correction", "known_error": "Seven anion vacancies' levels were 0.5 eV from measured ones on average."}, "notes": ["The remaining notes are on the crystal's structure and ground state.", "The gap in r²SCAN is typically 20 to 30% too narrow, by our tests."], "caution": "Some of these results are doubtful; see the notes after them.", "structure": {"cell": {"a": 7.319, "c": 11.636}, "sites": [["Ba", "4a", 0, 0, 0.25], ["Ba", "8h", 0.1818, 0.6818, 0], ["Ge", "4b", 0, 0.5, 0.25], ["O", "4c", 0, 0, 0], ["O", "16l", 0.1348, 0.6348, 0.3424]], "relaxed_in": "r²SCAN", "starting_structure": "a calculated one from the Materials Project"}, "values": {"host_band_gap_eV": 4.55, "stable_charges": [2, 1, 0], "further_charges_may_be_stable": true, "transition_levels": [{"charges": "+2/+1", "above_valence_band_eV": 2.79, "below_conduction_band_eV": 1.76}, {"charges": "+1/0", "above_valence_band_eV": 3.93, "below_conduction_band_eV": 0.62}]}, "ground_state": {"method": "r²SCAN", "program": "our DFT code", "energy_above_hull_meV_per_atom": 0, "magnetic_order": "none"}, "notes_on_the_results": {"notes": ["The perfect crystal gains by a distortion that a defect or a carrier set off in another calculation, so it is probably unstable at 0 K, and these numbers are for the undistorted form.", "Charges from +2 to 0 were calculated, in a supercell of 72 atoms whose images lie 10.4 Å apart. There, at one mean-value k-point, away from Γ, VASP relaxed seven defect structures with PBEsol, and then, with r²SCAN, the best at each charge that the defect held. A relaxation stops, often at its first step in the second functional, once it is predicted to gain under 4 meV more in the first or 8 meV in the second, and that gain is counted. One that runs out of steps may have up to 50 meV left. The size correction (after Kumagai and Oba) uses a static permittivity taken as 21 to over 200 by axis. In our DFT code's perturbation theory with r²SCAN a polar vibration is imaginary, at 37i cm⁻¹, so the crystal has no static permittivity of its own, and that vibration is taken as real and very soft. Of two sites it is on the one that is lowest at a charge of +2, by 2.75 eV in PBEsol. Its other charges were started only there, and on another site its levels may differ.", "VASP then ran HSE06 on three of the defect's structures and on the perfect cell, with the atoms held. Those are the states that were stable in r²SCAN or might become so, and the hybrid hasn't tested any other charge. The valence-band top is the perfect cell's highest level, moved by r²SCAN's step from its k-point to the true top, and the gap of 4.6 eV is HSE06's by our DFT code.", "As the Fermi level rises through the gap, the defect's charge seems to go from +2 to +1, then 0. (+2/+1) lies 2.79 eV above the valence-band top and 1.76 eV below the conduction-band bottom. (+1/0) lies 3.93 eV above the valence-band top and 0.62 eV below the conduction-band bottom. No negative state was found to be stable in the gap.", "Counting from the valence-band top, the study from r²SCAN's energies, in the same gap, has (+2/+1) at 2.74 eV; (+1/0) at 3.95 eV.", "At a charge of +2, its 6 nearest Ba (at first 2.68 to 2.91 Å away) move about 0.15 Å outwards. At a charge of +1, with one unpaired electron and 83% of the atoms' spin on six Ba, its 6 nearest Ba (at first 2.68 to 2.91 Å away) move about 0.1 Å outwards. At a charge of 0, its 6 nearest Ba (at first 2.68 to 2.91 Å away) move about 0.05 Å outwards.", "No run was made at a negative charge, since the search stops where PBEsol shows no level of the defect's own for more electrons, so such a state isn't ruled out.", "The study in r²SCAN has these doubts, which the hybrid hasn't tested. A separate search, for the crystal's neutral vacancies, which our DFT code relaxed from a learned potential's guesses, found this defect lower, with a formation energy at the valence-band top of 0.24 eV at a charge of 0, though perhaps on another site. So a stable charge or a level may be missing or wrong here.", "HSE06 often makes so wide a gap too narrow, by a few tenths of an eV or, in the widest, by over 2 eV, so levels may lie further from one edge or both than is given, and one just inside the true gap may be missed.", "Another form of this crystal is 2 meV per atom lower, so this one may be unstable to a distortion that this supercell can't hold."]}, "run_times": {"this_property": ["Our DFT code, r²SCAN single point (18 atoms, 32 k-points): 11 s on 4 vCPUs (AMD EPYC).", "Our DFT code, HSE06 single point with band energies (18 atoms, 16 k-points, bands at 1 k-point): 38 s on 16 vCPUs (AMD EPYC).", "Our DFT code, r²SCAN single point with band energies (18 atoms, 75 k-points, bands at 4 k-points): 13 s on 4 vCPUs (AMD EPYC).", "Our DFT code, r²SCAN DFPT Γ-point phonons, permittivity and Born charges with their ground state (18 atoms, 32 k-points, further k-points of its own for the field's response): 40 s on 16 vCPUs (AMD EPYC).", "pydefect, finite-size charge corrections, 9 runs: 2 to 4 s each on 4 vCPUs, summing to 26 s.", "Its runs, timed or not, include those on the perfect crystal, and the semilocal search for the defect's structures."]}}